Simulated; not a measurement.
{"material": "amorphous Al₀.₆Be₀.₄O₁.₃ on 4H-SiC", "family": "amorphous insulators on GaN and silicon carbide", "design": {"channel": "4H-SiC", "host": "Al", "guest": "Be", "share": 0.4, "nitrogen": 0}, "what": "one cell of amorphous Al₀.₆Be₀.₄O₁.₃", "formula": "Al34Be23O74", "method": "Quenched from the melt with the learned potential PET-MAD, which also gave the vibrations, and relaxed with its cell in r²SCAN (our DFT code). The gap with vibrations is from one snapshot, so its difference from the gap at rest is noisy. A gap is at Γ. It passes over one filled level for every 20 anions, and up to as many empty ones that are spread over fewer than ten atoms. The optical permittivity is from r²SCAN in VASP.", "check_against_measurements": {"summary": "Barriers for holes were compared with 18 photoemission values from three groups, mostly of simple oxides on GaN. A change of insulator within one group's values was 0.63 eV off, against 1.03 eV for predicting no change, but among the metal oxides alone it was hardly better than predicting no change. Barriers for electrons failed the same check (1.6 eV off, no better than no change), and oxynitrides, the interface's own dipole and the other properties are unchecked.", "properties": {"barrier for holes": {"bar": "missed, with an error in a change of 0.63 eV, where 0.5 was allowed and predicting no change gives 1.03", "least_change_taken_as_resolved": "0.65 eV"}}, "failed": {"barrier for electrons": "an error in a change of 1.63 eV, against a bar of 0.50 and 1.60 for predicting no change"}}, "known_limit": "Against 12 measured cases on GaN and SiC, ten of this method's conduction edges were within about 0.8 eV, as often high as low. MgO's was about 3 eV too low, and that of an oxide of Al and Ti 1.5 eV too high. So a change in the barrier for electrons between insulators was no better than predicting none.", "caveats": ["By our own rule, a cell is partly crystallised if its cations' strongest Bragg peak is over half a perfect crystal's. Glassy ones have 0.15 to 0.4 of it, and some lie between.", "The hybrid's gaps of these glasses can miss those of real films by about 2 eV either way. Silica's is 9.9 eV against a measured 8.9 (Afanas'ev and Stesmans, 2000), and MgO's barriers on GaN are 2.3 eV for holes and 0.1 for electrons, against a measured 1.2 and 2.8 (Supardan and colleagues, 2019)."], "quench_ps": 14.7, "partly_crystallised": false, "density_g_cm3": 2.751, "optical_permittivity_zz": 2.623, "gap_ev": {"r2scan": 4.653, "hse06": 5.758, "dielectric_dependent_pbe0": 7.82, "dielectric_dependent_pbe0_with_vibrations": 7.559}, "cations": {"Al": {"anions_around": 4.412, "median_bond_angstrom": 1.798}, "Be": {"anions_around": 3.522, "median_bond_angstrom": 1.597}}, "largest_force_left_ev_angstrom": 0.057, "structure_from_learned_potential": {"lattice_angstrom": [[11.184, 0.0, 0.0], [0.0, 11.184, 0.0], [0.0, 0.0, 11.184]], "sites_fractional": [["Al", 0.3576, 0.0768, 0.3743], ["Al", 0.5836, 0.3256, 0.5619], ["Be", 0.1992, 0.6557, 0.3046], ["O", 0.0858, 0.7515, 0.9022], ["O", 0.0452, 0.898, 0.2804], ["Al", 0.3018, 0.0602, 0.8475], ["Al", 0.5481, 0.4214, 0.933], ["Al", 0.9295, 0.7313, 0.8872], ["Be", 0.2475, 0.2686, 0.2245], ["O", 0.2319, 0.344, 0.6424], ["O", 0.0665, 0.5395, 0.6159], ["Al", 0.3559, 0.6735, 0.5011], ["O", 0.9167, 0.3888, 0.9478], ["O", 0.4727, 0.6927, 0.1815], ["O", 0.9015, 0.5968, 0.9559], ["O", 0.9115, 0.7061, 0.7277], ["O", 0.1683, 0.9968, 0.9078], ["O", 0.0432, 0.1188, 0.3788], ["Be", 0.4316, 0.5821, 0.2757], ["O", 0.2486, 0.9576, 0.3744], ["Al", 0.2138, 0.4936, 0.6768], ["O", 0.7163, 0.6011, 0.7875], ["Be", 0.7763, 0.6517, 0.2522], ["O", 0.708, 0.0865, 0.3613], ["O", 0.6945, 0.9408, 0.1432], ["Al", 0.4397, 0.8928, 0.6828], ["O", 0.2147, 0.7132, 0.4417], ["O", 0.6823, 0.3681, 0.8464], ["O", 0.3306, 0.9185, 0.1215], ["Be", 0.1843, 0.2441, 0.7203], ["O", 0.776, 0.8712, 0.6187], ["Be", 0.7052, 0.5383, 0.6516], ["O", 0.8147, 0.4394, 0.6474], ["Al", 0.9746, 0.2518, 0.8973], ["O", 0.9433, 0.4555, 0.4039], ["Be", 0.7225, 0.2326, 0.332], ["Be", 0.322, 0.2261, 0.6001], ["Be", 0.533, 0.1621, 0.6906], ["O", 0.1309, 0.3314, 0.2724], ["O", 0.4957, 0.4575, 0.2407], ["Al", 0.6976, 0.1852, 0.8485], ["Al", 0.7849, 0.4943, 0.9091], ["O", 0.5706, 0.8138, 0.7354], ["O", 0.9967, 0.2968, 0.5453], ["Be", 0.4872, 0.1746, 0.967], ["Al", 0.6366, 0.9602, 0.294], ["O", 0.5379, 0.1662, 0.8354], ["O", 0.9873, 0.9327, 0.7653], ["O", 0.602, 0.7525, 0.973], ["Al", 0.6652, 0.9429, 0.709], ["Al", 0.9558, 0.8126, 0.3697], ["Al", 0.4118, 0.0476, 0.1522], ["O", 0.1644, 0.7841, 0.6731], ["Al", 0.9461, 0.4455, 0.56], ["Be", 0.7537, 0.8763, 0.4796], ["Al", 0.9445, 0.2027, 0.6586], ["O", 0.8882, 0.6824, 0.3248], ["Al", 0.3449, 0.7543, 0.1127], ["O", 0.7428, 0.0254, 0.8158], ["O", 0.4571, 0.5225, 0.0274], ["Al", 0.1007, 0.0899, 0.0116], ["O", 0.2199, 0.7548, 0.2074], ["O", 0.6682, 0.5084, 0.0146], ["Al", 0.0056, 0.2989, 0.3759], ["O", 0.8633, 0.2348, 0.3526], ["O", 0.4784, 0.5822, 0.8059], ["Al", 0.8635, 0.0914, 0.4174], ["O", 0.5281, 0.0719, 0.0571], ["Al", 0.2129, 0.8555, 0.5208], ["Al", 0.967, 0.9371, 0.6055], ["O", 0.3451, 0.5615, 0.6117], ["Al", 0.5883, 0.6346, 0.0841], ["Al", 0.5938, 0.6907, 0.832], ["O", 0.7248, 0.7054, 0.144], ["O", 0.6696, 0.2345, 0.6605], ["O", 0.8948, 0.0795, 0.5777], ["Be", 0.6614, 0.052, 0.0659], ["O", 0.3287, 0.1574, 0.2389], ["O", 0.2105, 0.5537, 0.8222], ["O", 0.2753, 0.1517, 0.4842], ["O", 0.5376, 0.0173, 0.6526], ["Al", 0.6313, 0.6708, 0.4293], ["O", 0.1167, 0.9799, 0.5578], ["O", 0.4583, 0.2424, 0.5973], ["O", 0.0588, 0.2234, 0.7628], ["O", 0.8471, 0.2356, 0.7833], ["O", 0.2949, 0.554, 0.2728], ["O", 0.298, 0.6843, 0.9794], ["Be", 0.1654, 0.6368, 0.9439], ["Al", 0.1771, 0.4776, 0.1919], ["O", 0.9883, 0.7884, 0.5243], ["O", 0.1245, 0.2459, 0.9805], ["Be", 0.6564, 0.2654, 0.0888], ["Be", 0.0508, 0.0365, 0.2696], ["Be", 0.9698, 0.5682, 0.3336], ["O", 0.7198, 0.1683, 0.0088], ["O", 0.0833, 0.5796, 0.2708], ["O", 0.3427, 0.1525, 0.9721], ["Be", 0.7208, 0.8169, 0.0582], ["Be", 0.466, 0.5295, 0.6755], ["O", 0.9513, 0.0986, 0.9583], ["O", 0.1204, 0.521, 0.0394], ["O", 0.5271, 0.3035, 0.0407], ["O", 0.5774, 0.473, 0.6213], ["O", 0.8399, 0.8458, 0.953], ["Be", 0.7944, 0.7281, 0.6511], ["O", 0.6429, 0.3255, 0.4203], ["Be", 0.9934, 0.4979, 0.9918], ["Be", 0.7531, 0.3339, 0.7217], ["O", 0.3298, 0.9152, 0.7903], ["Al", 0.3518, 0.551, 0.905], ["Al", 0.2759, 0.2991, 0.9767], ["O", 0.6935, 0.5661, 0.3252], ["O", 0.2969, 0.3607, 0.1245], ["Be", 0.1568, 0.0729, 0.4617], ["O", 0.4841, 0.0106, 0.2988], ["O", 0.8604, 0.9302, 0.4112], ["Al", 0.8822, 0.9797, 0.8788], ["O", 0.7201, 0.6524, 0.5616], ["Al", 0.1534, 0.8672, 0.812], ["Al", 0.1986, 0.9063, 0.2229], ["Al", 0.6336, 0.4218, 0.297], ["O", 0.4788, 0.6371, 0.4147], ["O", 0.3717, 0.8259, 0.5595], ["Al", 0.0416, 0.6933, 0.6396], ["O", 0.2825, 0.1511, 0.7256], ["O", 0.6945, 0.305, 0.2103], ["O", 0.127, 0.0471, 0.157], ["O", 0.6535, 0.8305, 0.3976], ["O", 0.3677, 0.3874, 0.883], ["Be", 0.4392, 0.4115, 0.1232]]}, "structure_after_r2scan": {"lattice_angstrom": [[11.267, -0.065, -0.003], [-0.065, 11.133, -0.101], [-0.003, -0.101, 11.111]], "sites_fractional": [["Al", 0.3579, 0.077, 0.375], ["Al", 0.5842, 0.3241, 0.563], ["Be", 0.1994, 0.6556, 0.3054], ["O", 0.0856, 0.7496, 0.9019], ["O", 0.0474, 0.8954, 0.2795], ["Al", 0.3013, 0.0604, 0.8473], ["Al", 0.5503, 0.4208, 0.9344], ["Al", 0.929, 0.7306, 0.8876], ["Be", 0.2491, 0.2689, 0.2261], ["O", 0.2329, 0.3436, 0.6402], ["O", 0.066, 0.5398, 0.6147], ["Al", 0.3535, 0.673, 0.4997], ["O", 0.9155, 0.3887, 0.953], ["O", 0.4718, 0.6929, 0.1838], ["O", 0.9018, 0.5975, 0.9589], ["O", 0.91, 0.7054, 0.7263], ["O", 0.1677, 0.998, 0.9068], ["O", 0.0445, 0.1186, 0.3789], ["Be", 0.4314, 0.5824, 0.2775], ["O", 0.2496, 0.9569, 0.3738], ["Al", 0.2126, 0.4941, 0.6734], ["O", 0.7148, 0.5965, 0.7936], ["Be", 0.7749, 0.6519, 0.2523], ["O", 0.7072, 0.0859, 0.3653], ["O", 0.6921, 0.9431, 0.1423], ["Al", 0.4415, 0.8912, 0.6844], ["O", 0.2127, 0.7132, 0.4429], ["O", 0.683, 0.3666, 0.8486], ["O", 0.3301, 0.918, 0.1205], ["Be", 0.1842, 0.2466, 0.7211], ["O", 0.7775, 0.8743, 0.6145], ["Be", 0.7054, 0.539, 0.6548], ["O", 0.8138, 0.4391, 0.6471], ["Al", 0.9746, 0.253, 0.8995], ["O", 0.9423, 0.4542, 0.4015], ["Be", 0.7244, 0.2321, 0.3322], ["Be", 0.3228, 0.227, 0.6018], ["Be", 0.534, 0.1596, 0.6898], ["O", 0.1319, 0.3302, 0.272], ["O", 0.4956, 0.4572, 0.2425], ["Al", 0.6977, 0.1848, 0.8474], ["Al", 0.7841, 0.4943, 0.9136], ["O", 0.5718, 0.8123, 0.7351], ["O", 0.9963, 0.2982, 0.5441], ["Be", 0.4874, 0.1744, 0.9668], ["Al", 0.6337, 0.9608, 0.2941], ["O", 0.5386, 0.1648, 0.8352], ["O", 0.9863, 0.933, 0.7657], ["O", 0.6017, 0.7526, 0.9747], ["Al", 0.6655, 0.9415, 0.7065], ["Al", 0.9561, 0.8114, 0.3674], ["Al", 0.4113, 0.049, 0.1511], ["O", 0.1623, 0.7867, 0.6717], ["Al", 0.9439, 0.446, 0.5582], ["Be", 0.7539, 0.8814, 0.4753], ["Al", 0.9453, 0.2056, 0.6584], ["O", 0.89, 0.6794, 0.32], ["Al", 0.346, 0.7541, 0.1141], ["O", 0.7431, 0.0249, 0.8149], ["O", 0.459, 0.5227, 0.0269], ["Al", 0.0995, 0.0908, 0.0122], ["O", 0.2212, 0.7529, 0.2075], ["O", 0.6688, 0.5079, 0.0203], ["Al", 0.007, 0.2972, 0.3741], ["O", 0.8653, 0.2318, 0.3478], ["O", 0.4771, 0.5833, 0.8042], ["Al", 0.8637, 0.0907, 0.4158], ["O", 0.5277, 0.0725, 0.0567], ["Al", 0.2149, 0.8577, 0.5203], ["Al", 0.9685, 0.9389, 0.6057], ["O", 0.3441, 0.5614, 0.6095], ["Al", 0.5874, 0.6358, 0.0863], ["Al", 0.5948, 0.69, 0.832], ["O", 0.7228, 0.709, 0.147], ["O", 0.6696, 0.2334, 0.6608], ["O", 0.8968, 0.0797, 0.5766], ["Be", 0.6598, 0.0529, 0.0648], ["O", 0.3299, 0.1585, 0.2403], ["O", 0.2117, 0.5523, 0.821], ["O", 0.2751, 0.1523, 0.4851], ["O", 0.5393, 0.0149, 0.6509], ["Al", 0.6298, 0.6719, 0.4318], ["O", 0.1163, 0.9795, 0.5557], ["O", 0.4592, 0.2402, 0.5985], ["O", 0.0587, 0.2288, 0.7631], ["O", 0.8476, 0.2361, 0.7835], ["O", 0.2953, 0.5538, 0.2757], ["O", 0.2988, 0.6823, 0.9803], ["Be", 0.1668, 0.6351, 0.9427], ["Al", 0.1779, 0.4764, 0.1917], ["O", 0.982, 0.7878, 0.5243], ["O", 0.1255, 0.2463, 0.982], ["Be", 0.656, 0.2663, 0.0879], ["Be", 0.0511, 0.0342, 0.2689], ["Be", 0.9695, 0.5657, 0.3306], ["O", 0.719, 0.1687, 0.0082], ["O", 0.0847, 0.5776, 0.2719], ["O", 0.3436, 0.1525, 0.9737], ["Be", 0.719, 0.818, 0.0591], ["Be", 0.4644, 0.5293, 0.6729], ["O", 0.9513, 0.0997, 0.959], ["O", 0.1208, 0.5206, 0.0394], ["O", 0.5271, 0.3037, 0.0409], ["O", 0.5768, 0.4732, 0.6211], ["O", 0.8397, 0.8461, 0.9528], ["Be", 0.802, 0.734, 0.6411], ["O", 0.645, 0.3254, 0.4214], ["Be", 0.9927, 0.4993, 0.9953], ["Be", 0.7544, 0.3334, 0.7221], ["O", 0.3321, 0.9156, 0.7914], ["Al", 0.3528, 0.5498, 0.9038], ["Al", 0.2763, 0.2983, 0.977], ["O", 0.6917, 0.5674, 0.326], ["O", 0.298, 0.3611, 0.1257], ["Be", 0.1564, 0.0743, 0.4617], ["O", 0.4833, 0.0117, 0.2987], ["O", 0.8605, 0.9297, 0.4046], ["Al", 0.8806, 0.9801, 0.8786], ["O", 0.7198, 0.6529, 0.5636], ["Al", 0.1509, 0.8667, 0.8128], ["Al", 0.1988, 0.905, 0.2214], ["Al", 0.6323, 0.4211, 0.2984], ["O", 0.4786, 0.6378, 0.4167], ["O", 0.3709, 0.8265, 0.5595], ["Al", 0.0405, 0.6942, 0.6375], ["O", 0.2802, 0.153, 0.7277], ["O", 0.694, 0.3043, 0.2111], ["O", 0.1268, 0.0454, 0.1561], ["O", 0.6526, 0.8312, 0.3973], ["O", 0.3665, 0.3858, 0.8828], ["Be", 0.4396, 0.4115, 0.1234]]}, "run_times": ["r²SCAN and HSE06 on the channel's crystal in our DFT code (8 atoms): 8 s on 16 vCPUs (Intel Xeon).", "melt, quench and vibrations of the glass with PET-MAD, 6 runs (131 atoms): 3,506 to 3,653 s each on 4 vCPUs (AMD EPYC).", "r²SCAN relaxation of the glass in our DFT code, 6 runs (131 atoms): 141 to 347 s each on 16 vCPUs (AMD EPYC, Intel Xeon).", "levels of the glass in our DFT code, once with HSE06 and twice with dielectric-dependent PBE0, 6 runs (131 atoms): 194 to 247 s each on 16 vCPUs (AMD EPYC, Intel Xeon).", "melt and quench of the insulator on the channel with PET-MAD, 10 runs (302 atoms): 880 to 2,530 s each on 16 vCPUs (AMD EPYC, Intel Xeon).", "r²SCAN relaxation of the stack in our DFT code, 10 runs (398 atoms): 113 to 286 s each on 16 vCPUs (AMD EPYC, Intel Xeon)."]}